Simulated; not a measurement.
{"formula": "MgS", "space_group": "Fm-3m", "property": "the optical frequencies, with the atoms that move in each", "method": {"name": "lattice dynamics at Γ, starting from the crystal as relaxed in RPBE", "program": "our DFT code", "run_in": "RPBE", "as_run": ["Our DFT code calculated the vibrations at Γ by perturbation theory in RPBE, for the relaxed crystal."], "in_general": "The harmonic frequencies at the zone centre of the primitive cell are calculated in the ground state's own method and magnetic order, for a metal or an insulator. They leave out the longitudinal shift, anharmonicity and the rest of the zone, so they can't show that a crystal is stable. Against 15 or more crystals' measurements, r²SCAN's and HSE06's highest frequency was typically 2 or 3% off, more if soft. Our DFT code gives the force constants, or VASP the forces on displaced atoms, from which our own scripts take them. The scripts impose the crystal's symmetry and the acoustic sum rule, and find the modes."}, "notes": ["Our DFT code calculated the vibrations at Γ by perturbation theory in RPBE, for the relaxed crystal."], "structure": {"cell": {"a": 5.281}, "sites": [["Mg", "4a", 0, 0, 0], ["S", "4b", 0.5, 0.5, 0.5]], "relaxed_in": "RPBE", "starting_structure": "a measured one from the Crystallography Open Database"}, "values": {"lowest_optical_vibration_at_Γ_in_cm⁻¹": 210, "highest_vibration_at_Γ_without_the_longitudinal_shift_in_cm⁻¹": 210}, "notes_on_the_results": {"notes": ["Optical vibrations at Γ in cm⁻¹: 210 (×3). Its kinetic energy is 57% Mg and 43% S. In a polar crystal these are the transverse frequencies.", "Each element's frequency in cm⁻¹, if one of its atoms moved in every primitive cell, all in step, with the other atoms held, as a root mean square over sites and directions: Mg 158 and S 138. That leaves out the forces between an atom and its own copies, the nearest 3.7 Å away, so an atom that moved alone could be far faster. The root mean square of all the frequencies at Γ, with the three acoustic ones as zero, is 149 cm⁻¹."]}, "run_times": {"this_calculation": ["Our DFT code, RPBE DFPT Γ-point phonons with their ground state (2 atoms, 6×6×6 k-mesh): 1 s on 4 vCPUs (AMD EPYC)."]}}